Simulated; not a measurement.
{"formula": "Na2CuH3", "space_group": "Cmce", "property": "refractive index and optical absorption", "method": {"name": "r²SCAN by independent particles, moved to HSE06's gap, without excitons, local fields, phonons or spin–orbit coupling", "program": "dft", "known_error": "In our tests on 54 crystals with direct gaps over 1.2 eV, it missed the refractive index measured below the gap by 3% on average, while Abbe numbers were about a quarter too high, and absorption near the edge was often only half the measured."}, "notes": ["The onsets share the error of HSE06's gap. In our tests on 80 compounds of Cu or Ag, HSE06 missed the measured gap by 0.35 eV on average, and was usually too narrow.", "The remaining notes are on the crystal's structure and ground state.", "The gap in r²SCAN is typically 20 to 30% too narrow, by our tests."], "caution": "The crystal's structure or ground state is in some doubt; see the notes after the results.", "structure": {"cell": {"a": 5.058, "b": 9.865, "c": 11.423}, "sites": [["Na", "8f", 0, 0.0472, 0.1527], ["Na", "8f", 0, 0.1508, 0.5708], ["Cu", "8f", 0, 0.2462, 0.3298], ["H", "8e", 0.25, 0.303, 0.25], ["H", "8f", 0, 0.0868, 0.366], ["H", "8f", 0, 0.1553, 0.9456]], "relaxed_in": "r²SCAN", "starting_structure": "a guess, made by putting other elements into another crystal's structure, and relaxing or resizing it with learned potentials"}, "values": {"refractive_index_at_long_wavelengths": 1.98, "electronic_permittivity": 3.92, "refractive_index_at_589_nm": 2.08, "refractive_index_at_589_nm_by_polarisation": {"along a": 2.12, "along b": 2.02, "along c": 2.11}, "birefringence_at_long_wavelengths": 0.078, "birefringence_at_589_nm": 0.102, "abbe_number": 13, "onset_of_direct_absorption_at_1_per_μm_eV": 4.13, "onset_above_band_gap_eV": 0.48, "onset_of_direct_absorption_at_10_per_μm_eV": 4.34, "direct_absorption_at_589_nm_per_μm": 0, "efficiency_of_an_ideal_solar_cell_0.5_μm_thick_by_direct_absorption_percent": 0.0}, "ground_state": {"method": "r²SCAN", "program": "dft", "energy_above_hull_meV_per_atom": 0, "magnetic_order": "none"}, "notes_on_the_results": {"notes": ["Every transition is moved up by 0.85 eV, which makes the least direct gap 3.76 eV, as in HSE06. The band gap in HSE06 is 3.65 eV, and without phonons nothing is absorbed between the two.", "The transition across r²SCAN's least direct gap, at Γ, is forbidden or nearly so: its Kane energy 2|p|²/m is under 0.01 eV. The first transition at that point whose mean Kane energy is 1 eV or more lies 0.36 eV higher.", "Direct absorption that is under 1 per μm, but can still matter in a thick piece, begins at the least direct gap of 3.76 eV.", "Some polarisation reaches 1 per μm at 4.10 eV, and at 4.28 eV all of them do, a spread of 0.18 eV. By axis, it is first reached at 4.10 eV along a, 4.28 eV along b and 4.24 eV along c.", "Up to 11 eV, the mean ε₂, smoothed by 0.1 eV, has peaks of 8.5 at 5.0 eV and 3.7 at 8.1 eV.", "The remaining notes are on the crystal's structure and ground state.", "Learned potentials relaxed some other structures of this formula and put them higher, and DFT didn't calculate them, so one may still be lower."]}, "run_times": {"this_property": ["HSE06 single point with band energies (24 atoms, 30 k-points, bands at 5 k-points): 27 s on 16 vCPUs (Intel Xeon).", "r²SCAN single point with independent-particle optics (24 atoms, 81 k-points, 145 bands, k·p interpolation between the k-points): 2.2 min on 4 vCPUs (Intel Xeon).", "r²SCAN single point with independent-particle optics (24 atoms, 81 k-points, 1 k-point for the optics, 36 empty bands): 35 s on 4 vCPUs (Intel Xeon).", "Together these used 18 vCPU-minutes."]}}